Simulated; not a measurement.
{"film": "Ru", "face": "Ru(0001)", "precursor": "Ru(CO)5", "co_reactants": ["O2", "H2"], "about": "A calculated cycle of thermal atomic layer deposition (ALD), in growth on one face of the film itself, so it says nothing of nucleation on another material. Its values are calculated, and use a measurement only where they say so. The precursor and the process may never have been tried, and volatility wasn't calculated. * marks an adsorbed species, (g) a gas and (s) a solid. Formulas show which atoms are joined, and no multiple bonds.", "caveat": "In rev-vdW-DF2's tests of this slab with Cl, CO and an adatom, a finer k-mesh than the energies' moved an energy of adsorption by up to 0.01 eV (0.5%), a wider cell (where the site was the same) by 0.01 eV (0.6%), and more held layers by 0.07 eV (3.3%), where the percentages are of those energies' mean size.", "series": ["Thermal ALD on Ru(0001) with O2 and then H2, in which the metal's precursor changes", "Thermal ALD on Ru(0001) from Ru(CO)5, in which the co-reactant changes", "Thermal ALD from Ru(CO)5 and O2 and then H2, in which the film or its face changes"], "conditions": "Ru(CO)5 at 10 Pa for 2 s, then O2 at 100 Pa for 10 s, then H2 at 100 Pa for 10 s, each followed by 5 s in vacuum.", "method": {"slab": "The slab was cut from the crystal at rev-vdW-DF2's lattice (a = 2.711, c = 4.276 Å), and is 6.4 Å thick, with its lowest 50% of atoms held.", "dft": "Plane-wave PAW DFT in our DFT code. Each adsorbed fragment and each step was calculated alone on a slab about 11 to 14 Å wide. Learned potentials proposed poses and paths, and rev-vdW-DF2 gave the structures and the adsorbates' harmonic vibrations. r²SCAN+rVV10, optB88-vdW and RPBE are single points on those. optB88-vdW is close kin to rev-vdW-DF2, so their agreement shows little. RPBE has no dispersion, and can leave a molecule unbound on those structures, which acts as a false barrier to its landing, so its kinetics means little for bulky precursors.", "network": "The steps were listed by rule: the loss of each ligand, the scissions of small fragments, chosen transfers of H and of ligands, and the ways to volatile products. A step outside that list may be faster. A metal complex or silane that any of our cycles doses is taken only in the pose in which it lands, even where a step makes it on the face. Some have a form that is lower by 0.2 to about 2 eV, so such a step can be far too slow. No step here joins C* to C2*, which can matter. ", "rates": "Harmonic transition-state theory, on the adsorbates' own modes less a saddle's lowest, with those under 50 cm⁻¹ raised to that, and ideal gases with their full entropy. There's no tunnelling, and equivalent paths count once. Diffusion and a molecule's landing in its adsorbed state are assumed to have no barrier. An atom joins or leaves a solid, with no barrier, as a bare adatom. On a flat face a lone one usually lies well above the solid, so the last ligand may leave more easily at a real step or island. A metal atom can also do so with one of the face's O, as at a kink, and in a further run with one halogen. Either can give etching, which may or may not be real. Where DFT's layers of a compound film's own elements, or of Al or Zn, gather into islands, atoms also pass straight between those and the solids, which can speed etching as well as growth, though a step's values are a lone adatom's. Other atoms first have to leave theirs.", "simulation": "Our own mean-field rate equations, with 15 sites a nm² and nothing fitted to measurements, ran from the clean face for up to 100 cycles. Residues can go on building up for thousands, so even a growth that isn't marked as still changing may later fall, or stop. By-products never return, one with a metal, Si or B but no C or H leaves no faster than its vapour pressure in that functional allows (where it isn't also a reactant, and the calculated solids and 100 Pa of O2 can make it up; RPBE's is often many powers of ten above the others', and can give false etching), and the face keeps its structure. In a cycle, residues stay on top and block the face, and a solid that their chemical potentials favour is only noted. The precursor was also run by itself, on the steps that all its cycles on this face share, and once more with its metal's carbides, nitrides, oxides and phosphides free to grow and one atomic layer of the film within reach. Any carbon of its own can also become graphite, with no barrier, in a third such run, and in no other. In those three its own O, and its N except on a nitride, are crowded as its other fragments are. No other solid has a surface of its own, so the model can miss the growth of an oxide that ends a real window. The cycles ended sooner only where they repeated exactly, or were very slow to integrate. Any others are marked as still changing if their deposit varied by over 5% plus 0.005 atoms a nm² in the last 30, unless they swing. A swing's mean can depend on the time steps. Bare foreign adatoms that are under 1e-20 a site name no solid, unless the face also holds islands of them, or bare carbon chains.", "crowding": "A fragment's binding weakens as in DFT's layers of it, or of one with the same two or more atoms other than H, and steeply beyond the densest, which a small cell can make too sharp for a large ligand. Any other, and NH3, is raised by the layer's spreading pressure times its van der Waals footprint, and if it's volatile by at most its binding. Any attraction in DFT's layers is left out, unless single atoms gather into islands. A gas with a calculated vapour pressure counts as volatile above 1e-4 Pa, a sharp switch that can itself start or stop the growth. Only this cycle's own layers lend their curves, so another cycle on this face may crowd the same fragment differently. A molecule that may lie on top of the layer takes almost no room, so one that evaporates slowly can pile up past a layer. A metal complex's saddle is raised as its reactants are, and any other by the mean of its two sides. There are no hydrogen bonds between unlike species, so NH3 and H2O are hindered too much. In 5678 of our rev-vdW-DF2 calculations of a fragment or a saddle in a layer of another, made after this rule was chosen, the mean rise was 0.52 eV, and 0.80 eV by this rule, whose mean error was 0.50 eV (77% of the rises' mean size). 40% of those layers were of O, CO, Cl or F, and 75% on pure metals. A full layer can jam, since a step's products need their whole size in it, which can give a false lack of growth. Growth can be very sensitive to those sizes: making one residue 7% smaller cut one cycle's a hundredfold, and giving fragments that differ only in H their own sizes, in place of one, moved some onsets by over 200 K, in several functionals alike. The model also assumes that H crowds only H, that bare metal atoms crowd only each other, that a co-reactant's own O, N, halogen, Si, B, Al or Zn species crowd only each other (but for O beside a halide or oxide precursor), and that all the rest crowd each other. In DFT's layers those groups do crowd each other. The assumption stands in for a real layer's defects and for reactions on top of it, so the groups' amounts can add up to more than a real face holds. One further run has a single group."}, "checks_against_measurements": ["This model missed our pass mark against published processes (70% of each outcome right, and temperatures within 50 K, better than guessing their median and 75% in order). So did an earlier version, whose cases guided its changes. It ran at its own doses, on flat faces, and is fitted to no case, but wasn't built blind to any. Growth counted, self-limited or not, at any temperature that the paper tried, unless one foreign solid stayed favoured. The figures are rev-vdW-DF2's. Its new cases are too few for a pass. Of 6 processes that grew the metal, it grew it in 3, but all of those are just old cases with one more dose. In 6 that grew an oxide or a nitride, it grew no metal, but nothing else either. For 7 precursors, its temperatures of decomposition were a mean 219 K from the published ones (42% of the absolute temperature; +162 K with its sign), or 120 K (23%; +40 K) if their carbon can become graphite, against 85 K for guessing their median. Many of the published ones are only upper bounds, and one is disputed. On the old cases, which are no test of the changes, it grew the metal in 19 of the 24 that did (RPBE in 4, and rev-vdW-DF2 in 2 if every adsorbate crowds every other), and wrongly in 3 of the 11 that didn't. It was off by 78 K (16%; +58 K) in 18 lowest reported temperatures of growth, against 47 K for guessing, and by 267 K (50%; +255 K) in 8 of decomposition, or 126 K (24%; +37 K) with graphite, against 86 K. Temperatures outside 50 to 650 °C count as those ends, and without graphite 9 of the 15 precursors didn't decompose below 650 °C. Most of the processes that grew the metal burn the ligands of Ru, Rh or Ir, and none confirms the model's growth from a chloride, or of a silicide or an aluminide.", "Against the tabulated enthalpies of 26 whole reactions of 12 precursors (halides, carbonyls and RuO₄), for each molecule of precursor, the mean absolute error was 1.57 eV (47% of the mean size) in rev-vdW-DF2, 1.59 (47%) in r²SCAN+rVV10, 1.94 (57%) in optB88-vdW and 1.76 (52%) in RPBE. Every one was too far uphill in every method, so the methods' spread doesn't show this error. VASP repeated three of them in all but RPBE, and was a further 0.05 to 0.36 eV uphill (2% to 13% of the error). In rev-vdW-DF2, 93 differences between them of over 0.3 eV (5.1 on average) were 15% off, and 95% had the right sign. So rev-vdW-DF2 missed our pass mark (0.5 eV and 15%). For 3 that burn two precursors' ligands, the mean absolute error was 5.53 eV (8.9% of the mean size) in rev-vdW-DF2, 4.46 (7.1%) in r²SCAN+rVV10, 5.67 (9.1%) in optB88-vdW and 4.88 (7.8%) in RPBE. So rev-vdW-DF2 missed our pass mark (the same).", "Against 15 barriers of small molecules on Ru, Rh, Ir and NiAl, derived from measurements (three are those of functionals that match molecular beams, one of them RPBE), the mean absolute error was 0.41 eV (46% of the mean size) in rev-vdW-DF2, 0.50 (55%) in r²SCAN+rVV10, 0.35 (39%) in optB88-vdW and 0.16 (18%) in RPBE. On average rev-vdW-DF2 put the 7 from the gas 0.56 eV (77%) too low, the 5 splittings on the surface 0.29 eV (31%) too low and the 3 recombinations 0.28 eV (22%) too high. In rev-vdW-DF2, 29 differences between them of over 0.2 eV (0.87 on average) were 58% off, and 86% had the right sign. So rev-vdW-DF2 missed our pass mark (0.2 eV and 25%, with differences under 50% off and 85% right in sign). RPBE met it. Trends between faces are barely tested. No measured case had a halogen, a precursor or a large ligand, or was on Mo or a silicide.", "Against 9 binding energies of H, O and small molecules on Ru, Rh and Ir, derived from measurements, the mean absolute error was 0.33 eV (29% of the mean size) in rev-vdW-DF2, 0.49 (43%) in r²SCAN+rVV10, 0.33 (29%) in optB88-vdW and 0.29 (25%) in RPBE. In rev-vdW-DF2, all of them were too strong. RPBE's error is mostly that of NH₃ and two alkanes, which it binds too weakly or not at all. In rev-vdW-DF2, 7 differences between them of over 0.2 eV (0.61 on average) were 25% off, and 100% had the right sign. So rev-vdW-DF2 missed our pass mark (0.2 eV and 25%, with differences under 50% off and 85% right in sign). Trends between faces are barely tested. No measured case had a halogen, a precursor or a large ligand, or was on Mo or a compound."], "this_network": {"fragments": 46, "steps": {"with a saddle": 81, "with no saddle on their lowest proposed path": 3, "with an estimated top": 2}, "layers": 10}, "how_steps_are_given": "Each functional's list is the reaction energy and the barrier (electronic, in eV), and log10 of the rate constant per second at 200, 300 and 400 °C. All are for the bare face, and count from reactants that lie apart, so crowding changes them. A rate is the constant times each reactant's coverage, and a landing's is for one site at its dose's pressure. The bonds and the prefactor are rev-vdW-DF2's, and the prefactor goes with the electronic barrier at 300 °C. The lists of fastest steps rank only scissions, chosen transfers and desorption, and not additions or most other reverse steps, which may be faster.", "cycle": {"simulation": "rev-vdW-DF2's at 75 °C", "outcome": "self-limited growth", "its last cycle's balance for each Ru atom, to two figures, without traces but with side reactions, which an endless supply of gas can make huge": "Ru(CO)5(g) + 2.2 O2(g) → Ru(s) + 4.4 CO2(g) + 0.58 CO(g)", "route": "One closed route along that cycle's net flows, for one unit of Ru. Others run beside it, so its net reaction needn't be the balance. On balance this route takes up no H2.", "net": {"reaction": "Ru(CO)5(g) + 5/2 O2(g) → Ru(s) + 5 CO2(g)", "electronic energy, and free energy at 200, 300 and 400 °C with each gas at 1 bar, in eV": {"rev-vdW-DF2": [-12.55, -12.9, -13.0, -13.1], "r²SCAN+rVV10": [-12.52, -12.87, -12.97, -13.07], "optB88-vdW": [-12.4, -12.75, -12.85, -12.94], "RPBE": [-12.13, -12.48, -12.57, -12.67]}, "agreement": "The functionals agree on the sign at 300 °C, where they differ by up to 0.43 eV, or 3% of its mean size.", "by_other_methods": {"about": "Enthalpy at 298 K, partly from measurement. The gases and the solid's free atoms are in each method, in Gaussians, with rev-vdW-DF2's vibrations. The atoms condense by their elements' measured enthalpies of sublimation (CRC Handbook, 2000), and a compound forms from its elements in rev-vdW-DF2. It has no spin–orbit coupling, whose lowering of a heavy atom would put deposition further downhill. No rate or simulation uses it. Against the tabulated enthalpies of 12 reductions of gaseous halides and oxides by H₂, the mean absolute error was 0.46 eV (20% of the mean size) in ωB97M-V, 0.55 (23%) in ωB97M(2) and 0.35 (15%) in CCSD(T). So ωB97M-V missed our pass mark (0.5 eV and 15%). On the 26 reactions by which the slabs' methods were checked, the mean absolute error was 0.72 eV (21% of the mean size) in ωB97M-V, 0.85 (25%) in ωB97M(2) and 0.32 (9.4%) in CCSD(T). On the 3 that burn ligands, the mean absolute error was 1.68 eV (2.7% of the mean size) in ωB97M-V, 1.68 (2.7%) in ωB97M(2) and 0.32 (2.1%) in CCSD(T) (on the 1 that gave a value). No scored case had Rh or Ir.", "enthalpy_at_25_°C_eV": {"CCSD(T)": -12.56, "ωB97M-V": -13.02, "ωB97M(2)": -12.22}}}, "doses": [{"dose": "Ru(CO)5", "sum": "Ru(CO)5(g) → Ru(CO)5*", "steps": [{"step": "Ru(CO)5(g) → Ru(CO)5*", "rev-vdW-DF2": [-4.55, 0.0, 3.7, 3.7, 3.6], "r²SCAN+rVV10": [-5.32, 0.0, 3.7, 3.7, 3.6], "optB88-vdW": [-4.32, 0.0, 3.7, 3.7, 3.6], "RPBE": [-2.15, 0.0, 3.7, 3.7, 3.6]}]}, {"dose": "O2", "sum": "Ru(CO)5* + 5/2 O2(g) → Ru(s) + 5 CO2(g)", "steps": [{"step": "Ru(CO)5* → Ru(CO)4* + CO*, with no saddle by assumption", "note": "Many starts of Ru(CO)5* fell apart as they relaxed on the learned potential PET-MAD, so the simulation lets it split and rejoin with no saddle, beside any path that has one. DFT didn't test that.", "reaction_energy_eV": {"rev-vdW-DF2": -0.22, "r²SCAN+rVV10": -0.18, "optB88-vdW": -0.19, "RPBE": -0.45}}, {"step": "Ru(CO)4* → Ru(CO)3* + CO*", "rev-vdW-DF2": [-0.49, 0.24, 11.0, 11.5, 11.9], "r²SCAN+rVV10": [-0.46, 0.36, 9.8, 10.5, 11.0], "optB88-vdW": [-0.59, 0.1, 12.5, 12.8, 12.9], "RPBE": [-0.72, 0.0, 13.0, 13.1, 13.1], "bonds_at_the_saddle": "Ru–O 2.75 Å", "log10_prefactor": 13.6}, {"step": "Ru(CO)3* → Ru(CO)2* + CO*", "note": "Its top isn't a converged saddle, but is held where a learned potential's was.", "rev-vdW-DF2": [-0.11, 0.21, 11.0, 11.3, 11.6], "r²SCAN+rVV10": [-0.18, 0.24, 10.7, 11.1, 11.4], "optB88-vdW": [-0.08, 0.23, 10.8, 11.2, 11.5], "RPBE": [-0.05, 0.26, 10.4, 10.9, 11.2], "log10_prefactor": 13.2}, {"step": "Ru(CO)2* → Ru(CO)* + CO*", "rev-vdW-DF2": [0.18, 0.41, 9.1, 9.9, 10.5], "r²SCAN+rVV10": [0.25, 0.51, 8.0, 9.0, 9.7], "optB88-vdW": [0.07, 0.33, 10.0, 10.6, 11.1], "RPBE": [-0.23, 0.13, 12.1, 12.4, 12.6], "bonds_at_the_saddle": "Ru–O 3.27 Å", "log10_prefactor": 13.5}, {"step": "Ru(CO)* → Ru* + CO*", "rev-vdW-DF2": [-0.19, 0.27, 10.0, 10.5, 10.9], "r²SCAN+rVV10": [-0.21, 0.27, 9.9, 10.5, 10.8], "optB88-vdW": [-0.22, 0.26, 10.1, 10.5, 10.9], "RPBE": [-0.22, 0.31, 9.6, 10.2, 10.6], "bonds_at_the_saddle": "Ru–C 2.84 Å", "log10_prefactor": 12.9}, {"step": "O2(g) → O2*", "times": "5/2", "rev-vdW-DF2": [-1.0, 0.0, 5.2, 5.1, 5.1], "r²SCAN+rVV10": [-0.82, 0.0, 5.2, 5.1, 5.1], "optB88-vdW": [-1.02, 0.0, 5.2, 5.1, 5.1], "RPBE": [-0.36, 0.0, 5.2, 5.0, 4.7]}, {"step": "O2* → 2 O*, with no saddle by assumption", "times": "5/2", "note": "Many starts of O2* fell apart as they relaxed on the learned potential PET-MAD, so the simulation lets it split and rejoin with no saddle, beside any path that has one. DFT didn't test that.", "reaction_energy_eV": {"rev-vdW-DF2": -5.12, "r²SCAN+rVV10": -5.59, "optB88-vdW": -5.11, "RPBE": -4.73}}, {"step": "CO* + O* → CO2*", "times": "5", "rev-vdW-DF2": [1.39, 1.67, -4.9, -1.8, 0.4], "r²SCAN+rVV10": [1.45, 1.85, -6.7, -3.3, -0.9], "optB88-vdW": [1.46, 1.68, -5.0, -1.9, 0.3], "RPBE": [1.5, 1.68, -4.9, -1.8, 0.3], "bonds_at_the_saddle": "O–C 1.69 Å", "log10_prefactor": 12.9}, {"step": "CO2* → CO2(g)", "times": "5", "rev-vdW-DF2": [0.5, 0.5, 10.9, 11.8, 12.4], "r²SCAN+rVV10": [0.74, 0.74, 8.3, 9.7, 10.6], "optB88-vdW": [0.45, 0.45, 11.4, 12.2, 12.8], "RPBE": [-0.37, 0.0, 13.0, 13.1, 13.1], "log10_prefactor": 16.2}, {"step": "Ru* → Ru(s)", "reaction_energy_eV": {"rev-vdW-DF2": -1.34, "r²SCAN+rVV10": -1.37, "optB88-vdW": -1.26, "RPBE": -1.24}}]}]}, "competing_reactions": {"fastest_steps_of_each_reactant_and_ligand": {"Ru(CO)5*": [{"step": "Ru(CO)5* → Ru(CO)4* + CO*", "rev-vdW-DF2": [-0.22, 0.04, 12.5, 12.6, 12.6], "r²SCAN+rVV10": [-0.18, 0.08, 12.0, 12.2, 12.3], "optB88-vdW": [-0.19, 0.01, 12.8, 12.8, 12.8], "RPBE": [-0.45, 0.0, 13.0, 13.1, 13.1], "bonds_at_the_saddle": "Ru–O 2.89 Å", "log10_prefactor": 12.9}, {"step": "Ru(CO)5* + O* → Ru(CO)4* + CO2*", "note": "Its top isn't a converged saddle, but is held where a learned potential's was.", "rev-vdW-DF2": [1.17, 1.5, -4.0, -1.2, 0.8], "r²SCAN+rVV10": [1.27, 1.69, -6.1, -2.9, -0.7], "optB88-vdW": [1.26, 1.51, -4.1, -1.3, 0.7], "RPBE": [1.04, 1.25, -1.4, 0.9, 2.6], "log10_prefactor": 12.0}, {"step": "Ru(CO)5* → Ru(CO)5(g)", "rev-vdW-DF2": [4.55, 4.55, -28.8, -20.4, -14.5], "r²SCAN+rVV10": [5.32, 5.32, -37.0, -27.1, -20.2], "optB88-vdW": [4.32, 4.32, -26.4, -18.4, -12.8], "RPBE": [2.15, 2.15, -3.3, 0.7, 3.5], "log10_prefactor": 19.6}], "O2*": [{"step": "O2* → 2 O*", "note": "Its lowest proposed path had no saddle. Any further barrier is the height of a pose on that path over the lowest one.", "rev-vdW-DF2": [-5.12, 0.0, 13.0, 13.1, 13.1], "r²SCAN+rVV10": [-5.59, 0.0, 13.0, 13.1, 13.1], "optB88-vdW": [-5.11, 0.0, 13.0, 13.1, 13.1], "RPBE": [-4.73, 0.0, 13.0, 13.1, 13.1], "log10_prefactor": 13.1}, {"step": "O2* → O2(g)", "rev-vdW-DF2": [1.0, 1.0, 5.8, 7.5, 8.7], "r²SCAN+rVV10": [0.82, 0.82, 7.7, 9.1, 10.1], "optB88-vdW": [1.02, 1.02, 5.5, 7.3, 8.5], "RPBE": [0.36, 0.36, 12.6, 13.1, 13.1], "log10_prefactor": 16.3}], "H2*": [{"step": "H2* → 2 H*", "rev-vdW-DF2": [-0.71, 0.04, 13.0, 13.1, 13.1], "r²SCAN+rVV10": [-0.77, 0.02, 13.0, 13.1, 13.1], "optB88-vdW": [-0.67, 0.05, 13.0, 13.1, 13.1], "RPBE": [-0.66, 0.04, 13.0, 13.1, 13.1], "bonds_at_the_saddle": "H–H 1.18 Å", "log10_prefactor": 13.4}, {"step": "H2* → H2(g)", "rev-vdW-DF2": [0.52, 0.52, 9.1, 9.9, 10.5], "r²SCAN+rVV10": [0.69, 0.69, 7.3, 8.5, 9.3], "optB88-vdW": [0.44, 0.44, 9.9, 10.6, 11.1], "RPBE": [0.28, 0.28, 11.6, 12.0, 12.3], "log10_prefactor": 14.5}], "CO*": [{"step": "CO* → CO(g)", "rev-vdW-DF2": [2.03, 2.03, -5.3, -1.7, 0.8], "r²SCAN+rVV10": [2.22, 2.22, -7.3, -3.4, -0.6], "optB88-vdW": [1.99, 1.99, -4.8, -1.3, 1.1], "RPBE": [1.65, 1.65, -1.2, 1.7, 3.7], "log10_prefactor": 16.2}, {"step": "CO* → C* + O*", "rev-vdW-DF2": [-0.25, 2.03, -8.7, -5.1, -2.5], "r²SCAN+rVV10": [-0.44, 2.07, -9.1, -5.4, -2.8], "optB88-vdW": [-0.18, 2.13, -9.8, -5.9, -3.2], "RPBE": [0.21, 2.42, -12.9, -8.5, -5.4], "bonds_at_the_saddle": "C–O 1.77 Å", "log10_prefactor": 12.8}]}, "the_precursor_alone": {"about": "One dose and purge of the precursor on the clean face at 400 °C, in rev-vdW-DF2's simulation.", "gases_given_off_less_taken_up_per_nm2": {"CO(g)": 650000, "Ru(CO)5(g)": -130000}, "left_on_each_nm2": {}, "one_of_its_routes": "Ru(CO)5(g) → Ru(s) + 5 CO(g)", "steps": [{"step": "Ru(CO)5(g) → Ru(CO)5*", "values": "as above"}, {"step": "Ru(CO)5* → Ru(CO)4* + CO*, with no saddle by assumption", "values": "as above"}, {"step": "Ru(CO)4* → Ru(CO)3* + CO*", "values": "as above"}, {"step": "Ru(CO)3* → Ru(CO)2* + CO*", "values": "as above"}, {"step": "Ru(CO)2* → Ru(CO)* + CO*", "values": "as above"}, {"step": "Ru(CO)* → Ru* + CO*", "values": "as above"}, {"step": "CO* → CO(g)", "times": "5", "values": "as above"}, {"step": "Ru* → Ru(s)", "values": "as above"}]}, "by_thermodynamics": {"about": "Each reactant's most favourable overall reaction by itself or with the film, whatever its rate, among the calculated solids and this network's gases, by rev-vdW-DF2's free energy at 300 °C.", "Ru(CO)5": {"reaction": "Ru(CO)5(g) → Ru(s) + 5/2 C(s) + 5/2 CO2(g)", "electronic energy, and free energy at 200, 300 and 400 °C with each gas at 1 bar, in eV": {"rev-vdW-DF2": [-2.92, -3.33, -3.42, -3.5], "r²SCAN+rVV10": [-3.01, -3.42, -3.51, -3.6], "optB88-vdW": [-2.74, -3.15, -3.24, -3.33], "RPBE": [-2.17, -2.57, -2.67, -2.75]}, "agreement": "The functionals agree on the sign at 300 °C, where they differ by up to 0.84 eV, or 26% of its mean size."}, "O2": {"reaction": "Ru(s) + O2(g) → RuO2(s)", "electronic energy, and free energy at 200, 300 and 400 °C with each gas at 1 bar, in eV": {"rev-vdW-DF2": [-3.52, -2.56, -2.37, -2.18], "r²SCAN+rVV10": [-3.73, -2.77, -2.58, -2.4], "optB88-vdW": [-3.79, -2.83, -2.64, -2.45], "RPBE": [-2.5, -1.54, -1.35, -1.16]}, "agreement": "The functionals agree on the sign at 300 °C, where they differ by up to 1.29 eV, or 58% of its mean size."}, "H2": "none"}, "decomposition_in_the_gas": {"method": "Single points in Gaussian bases in our DFT code, on PBE0-D3(BJ) structures, for the single steps that a search with the learned potential OrbMol-v2 found likeliest. Saddles have transition-state theory's rates, and bonds that break without one a ceiling, from rejoining at every collision. The rates are for 10 Pa of the vapour in 100 Pa of N2, and are forward ones alone, so less is lost where the products rejoin. Surfaces, chains and routes of several steps aren't counted, and can be far faster. Against 5 measured rates of silanes' and aluminium alkyls' eliminations at high pressure, the rates were off by a mean factor of 18.1 in ωB97M-V, 19.8 in PBE0-D3(BJ) and 86.0 in r²SCAN-D4. As free-energy barriers, in ωB97M-V, 8 differences between them of over 0.2 eV (0.68 on average) were 29% off, and 100% had the right sign. So ωB97M-V missed our pass mark (tenfold, with differences under 50% off and 85% right in sign). No transition metal's rate was checked, nor the slowing at low pressure. These rates aren't in the simulation.", "Ru(CO)5": {"fastest_at_400_°C": "Ru(CO)5 → Ru(CO)4 + CO", "log10 of a ceiling on the calculated channels' forward rate per second at 200, 300 and 400 °C": {"ωB97M-V": [3.6, 5.0, 5.8], "PBE0-D3(BJ)": [2.6, 4.4, 5.4], "r²SCAN-D4": [2.2, 4.2, 5.2], "ωB97M(2)": [2.8, 4.5, 5.4], "CCSD(T)": [3.7, 5.1, 5.8]}}, "O2": {"fastest_at_400_°C": "O2 → 2 O", "log10 of a ceiling on the calculated channels' forward rate per second at 200, 300 and 400 °C": {"ωB97M-V": [-48.3, -38.7, -32.0], "PBE0-D3(BJ)": [-49.1, -39.4, -32.5], "r²SCAN-D4": [-51.4, -41.2, -34.1], "ωB97M(2)": [-47.9, -38.4, -31.7], "CCSD(T)": [-45.8, -36.6, -30.2]}}, "H2": {"fastest_at_400_°C": "H2 → 2 H", "log10 of a ceiling on the calculated channels' forward rate per second at 200, 300 and 400 °C": {"ωB97M-V": [-39.8, -31.6, -25.8], "PBE0-D3(BJ)": [-38.0, -30.1, -24.5], "r²SCAN-D4": [-39.4, -31.3, -25.6], "ωB97M(2)": [-39.8, -31.6, -25.8], "CCSD(T)": [-40.2, -31.9, -26.1]}}}}, "simulated_growth": {"about": "Simulated every 25 °C. Growth is the metal's atoms a nm² in the last cycle, and counts from 0.15. It's unlimited, as in chemical vapour deposition, if it's over 30 or if a dose of the precursor by itself still deposits over a quarter as much after 200 to 1,900 s of it, on the shared steps, which lack any traps or routes that this cycle's add. That deposit may then still be changing, by tenfold or more. What one reactant deposits otherwise is named at about that share, and etching is a net loss of the metal. Such rates assume an endless supply of gas. Self-limited growth needn't be saturated, since the cycle may clear the residues that stop a reactant by itself. A window is where growth is self-limited, the metal's share of the deposit is within 9 at.% of the film's, the precursor doesn't go on depositing with its residues, and no foreign solid is named. One is named only if it's favoured at the end of every dose (in unlimited growth, of the precursor's), among the elements and the incomplete set of compounds, nearly all binary, that were calculated. The face also has to hold over one atom a nm² of each of its foreign elements, even if only in whole ligands, so a solid may be favoured within a window too. Of several, the one that gains most for each of its atoms is named, though another may be more stable. All four functionals put every checked deposition from a halide, a carbonyl or RuO4 too far uphill, by about half of its enthalpy's mean size, so a lack of growth, or etching, may be false even where they agree.", "doubt": "The precursor's carbon has no sink in the model's main runs, so any that stays shuts the face, and limits the growth by assumption. A lack of deposition by the precursor alone, or a window's upper end, is therefore no sign that it's stable. In the other limit, if its carbon can also become graphite with no barrier, which may be too easy, the precursor alone first goes on depositing at 75 °C in rev-vdW-DF2. Only bare C atoms and chains become graphite, so any other fragments can jam the face, and delay that by over 100 K. RuO2 leaves as fast as its vapour pressure in the model allows at 500 °C in RPBE. That rate is an upper bound, and the pressure can be several powers of ten off, so any etching, onset or end of growth there is unsure. Whether rev-vdW-DF2 has a window rests on which adsorbates are assumed to crowd each other.", "rev-vdW-DF2": {"outcomes": {"50 to 75 °C": "self-limited growth", "100 to 375 °C": "unlimited growth", "400 to 650 °C": "unlimited growth, with solid C favoured"}, "°C": [100, 150, 200, 250, 300, 350, 400], "Ru in a cycle": [5.1, 60, 1500, 20000, 130000, 140000, 130000], "Ru from the precursor alone, with no sink for its carbon": [3.2, 57, 1500, 20000, 130000, 140000, 130000], "Ru from the precursor alone, if its residues can form solids, and its carbon graphite, with no barrier": [3.2, 57, 1500, 20000, 130000, 140000, 130000], "C left in broken ligands by its first dose": [0, 0, 0, 0, 0, 0, 0]}, "r²SCAN+rVV10": {"outcomes": {"50 to 75 °C": "self-limited growth, with solid RuO2 favoured", "100 to 125 °C": "self-limited growth", "150 to 425 °C": "unlimited growth", "450 to 650 °C": "unlimited growth, with solid C favoured"}, "°C": [100, 150, 200, 250, 300, 350, 400], "Ru in a cycle": [4.3, 6.9, 100, 2000, 22000, 130000, 130000], "Ru from the precursor alone, with no sink for its carbon": [0.066, 5.2, 100, 2000, 22000, 130000, 130000], "Ru from the precursor alone, if its residues can form solids, and its carbon graphite, with no barrier": [0.066, 5.2, 100, 2000, 22000, 130000, 130000], "C left in broken ligands by its first dose": [0, 0, 0, 0, 0, 0, 0.009]}, "optB88-vdW": {"outcomes": {"50 °C": "self-limited growth", "75 to 375 °C": "unlimited growth", "400 to 650 °C": "unlimited growth, with solid C favoured"}, "°C": [100, 150, 200, 250, 300, 350, 400], "Ru in a cycle": [7.7, 210, 4700, 50000, 140000, 140000, 130000], "Ru from the precursor alone, with no sink for its carbon": [5.5, 210, 4700, 50000, 140000, 140000, 130000], "Ru from the precursor alone, if its residues can form solids, and its carbon graphite, with no barrier": [5.5, 210, 4700, 50000, 140000, 140000, 130000], "C left in broken ligands by its first dose": [0, 0, 0, 0, 0, 0, 0]}, "RPBE": {"outcomes": {"50 to 650 °C": "unlimited growth"}, "°C": [100, 150, 200, 250, 300, 350, 400], "Ru in a cycle": [770, 16000, 130000, 150000, 140000, 140000, 130000], "Ru from the precursor alone, with no sink for its carbon": [770, 15000, 130000, 150000, 140000, 140000, 130000], "Ru from the precursor alone, if its residues can form solids, and its carbon graphite, with no barrier": [770, 15000, 130000, 150000, 140000, 140000, 130000], "C left in broken ligands by its first dose": [0, 0, 0, 0, 0, 0, 0]}, "rev-vdW-DF2, if every adsorbate crowds every other": {"50 to 350 °C": "no growth of Ru, with solid RuO2 favoured", "375 to 450 °C": "unlimited growth", "475 to 650 °C": "unlimited growth, with solid C favoured"}}, "one_simulated_cycle": {"about": "Cycle 3 of rev-vdW-DF2's simulation at 75 °C, on each nm². Only the largest amounts are given.", "doses": [{"dose": "Ru(CO)5", "gases_given_off_less_taken_up": {"CO2(g)": 5.1, "Ru(CO)5(g)": -4.3, "CO(g)": 2.5, "H2(g)": 0.68}, "left_after_its_purge": {"O*": 11, "H*": 4.0, "CO*": 3.1, "Ru(CO)5*": 2.0, "Ru(CO)4*": 0.16}}, {"dose": "O2", "gases_given_off_less_taken_up": {"CO2(g)": 14, "O2(g)": -9.5, "H2(g)": 0.052}, "left_after_its_purge": {"O*": 16, "H*": 3.9}}, {"dose": "H2", "gases_given_off_less_taken_up": {"H2(g)": -0.74, "H2O(g)": 0.014}, "left_after_its_purge": {"O*": 16, "H*": 5.3}}]}, "simulated_window_up_to_400_°C": {"rev-vdW-DF2": "50 to 75 °C", "r²SCAN+rVV10": "100 to 125 °C", "optB88-vdW": "50 °C", "RPBE": "none", "agreement": "The functionals disagree on whether there is one.", "rev-vdW-DF2, if every adsorbate crowds every other": "none", "what the precursor's own deposition leaves of each window if its carbon can also become graphite with no barrier": {"rev-vdW-DF2": "50 to 75 °C", "r²SCAN+rVV10": "100 to 125 °C", "optB88-vdW": "50 °C"}, "solids_within_a_cycle": "At 75 °C rev-vdW-DF2 favours solid RuO2 after O2, by 0.86 eV an atom; and RuO2 after H2, by 0.69 eV an atom. The model keeps such atoms on top, for another dose to remove, so a real film may be less pure, or that solid.", "self-limited growth, without the window's other conditions": {"rev-vdW-DF2": "50 to 75 °C", "r²SCAN+rVV10": "50 to 125 °C", "optB88-vdW": "50 °C", "RPBE": "none"}}}